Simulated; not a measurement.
{"material": "amorphous Si₃N₄", "defect": "Se in place of N", "method": "These results are calculated by density functional theory, in the hybrid HSE06 unless a key names another functional. The film is modelled by 6 periodic cells, with no surface, which were chosen from 32 for a low energy, a wide gap and few dangling bonds. First learned NEP potentials quenched them from the melt at about 20 K/ps and a chosen density, with springs against gas molecules, and the learned PET-MAD-S 1.6 annealed those. r²SCAN then aged each by keeping whichever of over 100 local disturbances lowered it, and r²SCAN+rVV10 relaxed it to zero stress. Plain r²SCAN then relaxed its atoms once more. Each site is a random N atom of a cell. The film only relaxes about the defect, and isn't melted or annealed with it, so an impurity that was there during growth may be bonded otherwise. Our plane-wave PAW DFT code relaxed each charge at fixed volume and spin, first in r²SCAN (500 eV) from distorted starts and from the neighbouring charges' structures, and then in HSE06 (450 eV) from the best of those, at Γ. Spin–orbit coupling and zero-point motion are left out. Charged cells have Kumagai and Oba's correction, and vertical levels that of Gake et al., both in our own code, with the film's dielectric constants from perturbation theory in r²SCAN, at Γ in one to three of its cells.", "known_error": "In our tests, mostly on vacancies, H and main-group guests in oxides and nitrides, a site's thermodynamic level in HSE06 moved by 0.05 eV in VASP at the same structures (root mean square), by 0.2 in a cell four times as large, and by 0.2 with 60% more starts, which moved a mean of six sites by 0.1. Most hardly moved, and a few by 1 eV or more. Those starts moved HSE06's vertical levels by 0.4 eV, and formation energies in both HSE06 and r²SCAN by 0.2, apart from two sites in Si₃N₄. Where we compared them, HSE06's gaps of such cells lay from about 1.5 eV under measured ones (SiO₂ and AlN) to about 1 over (Nb₂O₅), so whether a level near an edge is in a real film's gap isn't settled.", "check_against_measurements": "We found no measured level of an identified defect in an amorphous nitride. In HSE06, eleven vertical levels in amorphous oxides were 0.9 eV from measured absorption, photoemission and detrapping energies (root mean square), which misses our bar of 0.6, though an absorption also has the attraction that these leave out. The error in a change was 1.2 eV, against 2.1 for predicting none. HSE06's thermodynamic levels in two silicate glasses failed against redox potentials in melts: under 80% of pairs were in order, and changes were worse than predicting none. A melt compensates each charge and these cells don't, and the errors follow the defect's charge, by about 1 eV for each unit.", "warnings": ["Some of these results are doubtful; see the notes after them."], "definitions": "A level is the Fermi level at which two relaxed charges are equal in energy, whatever barrier lies between them. A vertical level keeps the atoms of its first charge, and has no attraction between electron and hole. Each method's edges are its own highest filled and lowest empty levels of the same cell with nothing added. They can be tail states, and they and the film's own traps can lie on the miscoordinated atoms that a fast quench leaves. U is the level at which a charge gains an electron less that at which it loses one. It is given only at sites where every carrier is on or beside the defect, so its mean needn't be the difference of the mean levels. A carrier counts as spread if under about half of it lies in a sphere of 15 atoms' volume. So small a cell can't hold a shallow, hydrogen-like state. A state with no unpaired electron is spin-restricted. Each method has its own state of each charge, which is the lowest that it found, except that one with a spread carrier has to be 0.7 eV lower to count, and one with a carrier trapped elsewhere 0.5 eV. Charges that weren't tried can be lower, as the film itself can trap further carriers. A bond is any contact within 0.45 Å of the covalent radii's sum that no third atom bridges at over 80°. Formation energies have the Fermi level at the method's own valence edge, and exchange atoms with trigonal Se and N₂ molecules. They leave out what the glass itself gained, where undoing the defect shows a gain. An atom's spin or share is that in its Voronoi cell.", "charges_tried": ["+2", "+1", "0", "−1"], "site": "6 of 6", "place_angstrom": [6.77, 1.31, 4.65], "bonds_of_the_N_that_was_there_in_r2scan": "Si at 1.66, Si at 1.72, Si at 1.78 Å", "the_host_cells_atoms_by_number_of_bonds_in_r2scan": {"N": {"2": 1, "3": 60, "4": 3}, "Si": {"4": 46, "5": 2}}, "structure_before_relaxing_made_from_the_r2scan_host": {"lattice_angstrom": [[10.866, -0.088, 0.295], [-0.088, 10.494, 0.04], [0.295, 0.04, 10.724]], "positions_angstrom": {"N1": [0.56, 8.47, 8.02], "N2": [5.46, 4.02, 6.15], "N3": [11.08, 0.32, 6.67], "N4": [6.6, 5.44, 7.87], "N5": [0.58, 2.93, 6.94], "N6": [1.44, 10.17, 0.39], "N7": [7.88, 6.0, 10.3], "N8": [8.5, 2.17, 2.71], "N9": [9.16, 0.1, 4.57], "N10": [7.4, 5.54, 5.11], "N11": [8.8, 4.0, 6.97], "N12": [10.14, 1.67, 0.5], "N13": [2.56, 9.46, 6.2], "N14": [0.53, 8.18, 5.36], "N15": [10.78, 8.97, 2.85], "N16": [2.85, 3.93, 5.92], "N17": [7.27, 5.29, 2.46], "N18": [3.77, 9.6, 8.88], "N19": [6.74, 8.08, 8.52], "N20": [9.9, 2.83, 4.82], "N21": [2.49, 5.02, 10.79], "N22": [3.82, 8.86, 0.98], "N23": [2.73, 0.16, 2.77], "N24": [8.17, 10.1, 2.03], "N25": [4.64, 6.51, 2.17], "N26": [5.17, 9.72, 3.69], "N27": [9.37, 2.07, 8.68], "N28": [5.74, 4.02, 1.01], "N29": [5.74, 1.39, 2.04], "N30": [5.2, 10.49, 7.02], "N31": [3.22, 2.82, 1.86], "N32": [2.08, 2.42, 10.16], "N33": [2.97, 1.57, 7.5], "N34": [4.16, 4.04, 8.75], "N35": [0.48, 3.46, 2.01], "N36": [10.99, 0.88, 2.86], "N37": [0.36, 0.39, 8.91], "N38": [8.87, 3.8, 0.54], "N39": [10.94, 6.4, 10.22], "N40": [3.0, 8.14, 3.52], "N41": [2.31, 6.0, 8.01], "N42": [2.71, 6.46, 5.18], "N43": [4.73, 4.79, 3.91], "N44": [5.19, 7.09, 4.96], "N45": [8.89, 6.88, 6.83], "N46": [2.33, 7.55, 10.11], "N47": [9.02, 7.32, 1.6], "N48": [9.65, 6.61, 4.09], "N49": [7.03, 9.1, 5.88], "N50": [7.68, 1.71, 10.8], "N51": [6.64, 2.66, 8.36], "N52": [9.05, 9.47, 7.54], "N53": [0.88, 6.53, 1.98], "N54": [0.31, 5.39, 5.89], "N55": [9.08, 8.6, 9.98], "N56": [6.46, 8.27, 0.68], "N57": [6.57, 10.36, 9.38], "N58": [4.82, 1.87, 10.21], "N59": [4.96, 6.52, 9.99], "N60": [7.26, 7.85, 3.43], "N61": [4.25, 1.96, 4.33], "N62": [1.7, 2.18, 4.42], "N63": [8.2, 1.24, 6.52], "Si64": [0.89, 9.34, 6.56], "Si65": [2.95, 9.13, 10.43], "Si66": [10.32, 6.74, 5.67], "Si67": [1.88, 3.47, 0.88], "Si68": [6.73, 0.32, 6.06], "Si69": [2.07, 5.41, 6.33], "Si70": [3.76, 9.37, 2.68], "Si71": [5.75, 5.49, 5.22], "Si72": [10.85, 1.45, 8.01], "Si73": [4.27, 3.53, 5.05], "Si74": [6.41, 1.53, 9.67], "Si75": [9.79, 2.87, 1.7], "Si76": [5.62, 3.99, 7.84], "Si77": [1.17, 6.35, 0.41], "Si78": [3.48, 2.45, 9.13], "Si79": [1.11, 10.22, 2.11], "Si80": [9.62, 10.22, 3.07], "Si81": [3.46, 5.54, 9.41], "Si82": [9.39, 6.96, 10.65], "Si83": [1.24, 7.14, 8.8], "Si84": [5.44, 9.52, 8.44], "Si85": [6.53, 6.42, 9.26], "Si86": [8.01, 6.3, 3.68], "Si87": [8.48, 1.75, 4.43], "Si88": [5.54, 5.07, 2.37], "Si89": [2.92, 1.78, 3.28], "Si90": [7.44, 4.7, 0.83], "Si91": [7.69, 8.43, 1.91], "Si92": [6.12, 8.46, 4.52], "Si93": [4.84, 7.47, 0.77], "Si94": [11.19, 2.34, 3.77], "Si95": [7.95, 5.44, 6.74], "Si96": [9.18, 2.37, 10.31], "Si97": [10.43, 7.3, 2.68], "Si98": [4.79, 2.54, 1.08], "Si99": [10.35, 3.78, 6.24], "Si100": [3.87, 6.66, 3.83], "Si101": [8.17, 2.56, 7.61], "Si102": [7.41, 8.99, 9.97], "Si103": [7.93, 8.29, 7.11], "Si104": [7.45, 1.14, 1.7], "Si105": [10.16, 9.35, 8.9], "Si106": [2.25, 8.09, 5.03], "Si107": [3.48, 10.44, 7.3], "Si108": [5.49, 0.96, 3.66], "Si109": [2.04, 2.47, 6.17], "Si110": [0.99, 1.05, 10.33], "Si111": [9.46, 0.06, 6.2], "Se112": [6.77, 1.31, 4.65]}}, "gap_in_hse06_ev": 3.91, "gap_in_r2scan_ev": 3.02, "levels": [{"charges": "+2/+1", "above_valence_edge_in_hse06_ev": -0.27, "below_conduction_edge_in_hse06_ev": 4.18, "above_valence_edge_in_r2scan_ev": -0.48, "notes_on_hse06": ["Here it lies below the valence edge, so charge +2 is at best metastable."]}, {"charges": "+1/0", "above_valence_edge_in_hse06_ev": 1.3, "below_conduction_edge_in_hse06_ev": 2.61, "above_valence_edge_in_r2scan_ev": 0.64}, {"charges": "0/−1", "above_valence_edge_in_hse06_ev": 1.26, "below_conduction_edge_in_hse06_ev": 2.65, "above_valence_edge_in_r2scan_ev": 0.72}, {"charges": "+1/−1", "above_valence_edge_in_hse06_ev": 1.28, "below_conduction_edge_in_hse06_ev": 2.63, "above_valence_edge_in_r2scan_ev": 0.68}], "vertical_levels": [{"from_charge": "+2", "to_charge": "+1", "above_valence_edge_in_hse06_ev": 0.48, "below_conduction_edge_in_hse06_ev": 3.43}, {"from_charge": "+1", "to_charge": "0", "above_valence_edge_in_hse06_ev": 3.21, "below_conduction_edge_in_hse06_ev": 0.7}, {"from_charge": "0", "to_charge": "+1", "above_valence_edge_in_hse06_ev": -0.26, "below_conduction_edge_in_hse06_ev": 4.17, "notes_on_hse06": ["Here it lies within the valence band."]}, {"from_charge": "0", "to_charge": "−1", "above_valence_edge_in_hse06_ev": 2.29, "below_conduction_edge_in_hse06_ev": 1.63}, {"from_charge": "−1", "to_charge": "0", "above_valence_edge_in_hse06_ev": 0.52, "below_conduction_edge_in_hse06_ev": 3.39}], "u_by_charge_in_hse06_ev": {"+1": 1.57, "0": -0.04}, "states_in_hse06": [{"charge": "+2", "unpaired_electrons": 1, "carriers": "on or beside the defect", "formation_energy_in_r2scan_ev": 4.2, "correction_included_in_hse06_ev": 1.24, "bonds_of_the_added_Se": "N at 1.95, Si at 2.21 Å", "new_bonds_between_anions": ["N8–Se112 at 1.95 Å"], "shortest_new_or_shortened_unbridged_contacts_between_the_films_cations": ["Si68–Si108 at 2.37 Å"], "atoms_with_most_spin": [{"atom": "Se112", "spin": 0.36}, {"atom": "N17", "spin": 0.26, "from_the_added_atom_angstrom": 2.4, "bonds": "Si at 1.77, Si at 1.78, Si at 1.82 Å"}], "other_minima": [{"uncorrected_energy_over_this_in_hse06_ev": -0.22, "unpaired_electrons": 1, "carriers": "some trapped elsewhere in the film"}], "unpaired_electrons_tried_in_either_method": [1], "starts": {"HSE06": 3, "r²SCAN": 18}, "largest_force_ev_per_angstrom": 0.027, "relaxed_positions_of_atoms_that_moved_over_0.15_angstrom": {"N20": [10.11, 2.87, 4.85], "N63": [8.04, 1.33, 6.31], "Si68": [6.56, 0.25, 5.91], "Si87": [8.74, 1.86, 4.62], "Si108": [5.59, 0.85, 3.84], "Se112": [7.28, 3.28, 3.77]}}, {"charge": "+1", "unpaired_electrons": 0, "lowest_of_the_charges_tried_at_fermi_levels": "below 1.28 eV", "formation_energy_in_r2scan_ev": 3.72, "correction_included_in_hse06_ev": 0.42, "bonds_of_the_added_Se": "N at 1.98, Si at 2.14, Si at 2.72 Å", "new_bonds_between_anions": ["N8–Se112 at 1.97 Å"], "shortest_new_or_shortened_unbridged_contacts_between_the_films_cations": ["Si68–Si108 at 2.35 Å"], "other_minima": [{"uncorrected_energy_over_this_in_hse06_ev": 0.14, "unpaired_electrons": 0}], "unpaired_electrons_tried_in_either_method": [0], "starts": {"HSE06": 2, "r²SCAN": 7}, "largest_force_ev_per_angstrom": 0.022, "relaxed_positions_of_atoms_that_moved_over_0.15_angstrom": {"N20": [10.11, 2.83, 4.85], "N63": [8.05, 1.29, 6.34], "Si68": [6.54, 0.23, 5.92], "Si87": [8.73, 1.82, 4.63], "Si108": [5.65, 0.89, 3.85], "Si111": [9.32, -0.01, 6.21], "Se112": [7.22, 3.11, 3.85]}}, {"charge": "0", "unpaired_electrons": 1, "carriers": "on or beside the defect", "formation_energy_in_r2scan_ev": 4.36, "bonds_of_the_added_Se": "Si at 2.13, Si at 2.52 Å", "shortest_new_or_shortened_unbridged_contacts_between_the_films_cations": ["Si68–Si108 at 2.33 Å"], "atoms_with_most_spin": [{"atom": "Se112", "spin": 0.61}, {"atom": "N8", "spin": 0.15, "from_the_added_atom_angstrom": 2.6, "bonds": "Si at 1.76, Si at 1.76, Si at 1.79 Å"}], "unpaired_electrons_tried_in_either_method": [1], "starts": {"HSE06": 1, "r²SCAN": 12}, "largest_force_ev_per_angstrom": 0.035, "relaxed_positions_of_atoms_that_moved_over_0.15_angstrom": {"N2": [5.37, 4.16, 6.2], "N3": [10.91, 0.31, 6.59], "N8": [8.68, 2.13, 2.56], "N9": [9.02, 0.21, 4.49], "N10": [7.34, 5.71, 5.17], "N20": [10.11, 2.9, 4.77], "N63": [7.96, 1.21, 6.43], "Si68": [6.54, 0.23, 5.94], "Si75": [9.92, 2.88, 1.57], "Si87": [8.77, 1.93, 4.31], "Si94": [11.35, 2.36, 3.71], "Si108": [5.67, 0.93, 3.89], "Si111": [9.26, 0.05, 6.16], "Se112": [6.96, 3.06, 4.27]}}, {"charge": "−1", "unpaired_electrons": 0, "carriers": "on or beside the defect", "lowest_of_the_charges_tried_at_fermi_levels": "above 1.28 eV", "formation_energy_in_r2scan_ev": 5.08, "correction_included_in_hse06_ev": -0.02, "bonds_of_the_added_Se": "Si at 2.11, Si at 2.43 Å", "shortest_new_or_shortened_unbridged_contacts_between_the_films_cations": ["Si68–Si108 at 2.32 Å"], "unpaired_electrons_tried_in_either_method": [0, 2], "starts": {"HSE06": 1, "r²SCAN": 19}, "largest_force_ev_per_angstrom": 0.02, "relaxed_positions_of_atoms_that_moved_over_0.15_angstrom": {"N2": [5.22, 4.32, 6.27], "N3": [10.9, 0.3, 6.57], "N8": [8.71, 2.15, 2.49], "N9": [9.02, 0.3, 4.48], "N10": [7.32, 5.72, 5.2], "N12": [10.21, 1.71, 0.32], "N20": [10.12, 2.95, 4.72], "N27": [9.28, 2.02, 8.56], "N29": [5.85, 1.38, 2.16], "N30": [5.12, 10.32, 7.05], "N63": [7.92, 1.05, 6.59], "Si68": [6.53, 0.2, 5.96], "Si71": [5.66, 5.63, 5.27], "Si75": [9.94, 2.89, 1.53], "Si87": [8.76, 2.03, 4.2], "Si94": [11.36, 2.37, 3.69], "Si101": [8.05, 2.48, 7.46], "Si108": [5.7, 0.97, 3.94], "Si111": [9.23, 0.02, 6.15], "Se112": [6.91, 2.96, 4.63]}}], "notes_on_the_results": {"warnings": ["In Si₃N₄, in both HSE06 and r²SCAN, a longer search lowered a few sites of defects in place of N by 2 eV or more, as the network rebonded about them, so these formation energies are the least settled."]}}